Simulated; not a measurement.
{"formula": "CaCo4(TeO3)4Cl2", "space_group": "C2/c", "property": "relaxed structure and formation energy", "method": {"name": "r²SCAN+U+rVV10 (U = 2.3 eV on Co)", "program": "dft", "known_error": "On oxides and halides with a U in our tests, it missed measured formation enthalpies by 0.03 eV per atom and volumes by 2% on average. Its competing phases and elements may have used any of our builds. Put on one zero, their energies agreed within 0.13 meV per atom in nine of ten, but about one magnetic run in fifty ended in another state."}, "notes": ["A learned potential took the relaxation's first steps, and DFT finished it. No distortion of lower symmetry was looked for, except any that an order of spins or orbitals brings, so the crystal may be unstable against one.", "The values with spin–orbit coupling rest on a further run, with no atom moved and the spins started along c. All the others leave it out.", "The hull is built from a list of measured and predicted phases of these elements, in the same method. Most of those were relaxed by a learned potential and then loosely by DFT, which in a few left the potential's cell as it was.", "The energies of the metals with a U, and of O₂, F₂ and Cl₂, each have a shift that is fitted to measured formation enthalpies.", "A label such as Co1 counts that element's sites, in the structure's order.", "Our list of phases has no other structure of this formula, so none was compared.", "In our tests on oxides, the gap in r²SCAN with a U missed measured ones by 0.5 eV on average, and was about as often too wide as too narrow.", "r²SCAN+U+rVV10 can choose the wrong magnetic order, or give one to a crystal that really has none."], "caution": "Some of these results are doubtful; see the notes after them.", "values": {"formation_energy_eV_per_atom": -1.441, "energy_above_hull_meV_per_atom": 2, "band_gap_eV": 3.09, "gap_is_direct": false, "least_direct_gap_eV": 3.24, "density_g_per_cm3": 4.88, "volume_Å3_per_atom": 15.52, "magnetic_order": "ferrimagnetic", "kind_of_order_is_decided_in_this_method": true, "net_moment_μB_per_formula_unit": 0.0, "formation_energy_with_spin_orbit_eV_per_atom": -1.432, "band_gap_with_spin_orbit_eV": 3.07, "dimensions_of_bonding": 2, "is_polar": false, "nearest_neighbours_Å": {"Te–O": 1.87, "Co–O": 1.99, "Ca–O": 2.31, "Co–Cl": 2.47}, "neighbours": {"Ca": "8 O at 2.31 to 2.57 Å", "Co1": "6 O at 2.03 to 2.20 Å [CoO₆ octahedron, angles 74 to 108°]", "Co2": "5 O at 1.99 to 2.31 Å and 1 Cl at 2.47 Å [CoO₅Cl octahedron, uneven bonds, angles 69 to 109°]", "Te1 and Te2": "3 O at 1.87 to 1.90 Å [TeO₃ trigonal pyramid]", "Cl": "1 Co at 2.47 Å", "O1, O3 and O4": "1 Te at 1.87 to 1.90 Å, 2 Co at 2.00 to 2.31 Å and 1 Ca at 2.31 to 2.48 Å", "O2 and O6": "1 Te at 1.88 to 1.89 Å and 2 Co at 1.99 to 2.10 Å", "O5": "1 Te at 1.87 Å, 1 Co at 2.13 Å (Te–O–Co 137°) and 1 Ca at 2.57 Å"}, "shortest_distances_of_other_pairs_Å": {"Co–Co": 2.87, "Ca–Co": 3.29}, "lowest_mixture_of_other_formulas": [{"formula": "CaCo2Te3O8Cl2", "space_group": "P2_1/c", "share_of_atoms": 0.696, "formation_energy_eV_per_atom": -1.537, "structure_is_from": "the Materials Project"}, {"formula": "Co2Te3O8", "space_group": "C2/c", "share_of_atoms": 0.188, "formation_energy_eV_per_atom": -1.239, "structure_is_from": "the Materials Project"}, {"formula": "CoO", "space_group": "Fm-3m", "share_of_atoms": 0.116, "formation_energy_eV_per_atom": -1.216, "structure_is_from": "the Materials Project"}], "energy_above_that_mixture_meV_per_atom": 2}, "measured": ["Measured at 296 K: a = 19.869 Å, b = 5.323 Å, c = 16.965 Å and β = 125.09° (Stolze et al., Journal of Solid State Chemistry, 2018; COD 1561058). The relaxed volume is 2.7% smaller. In the measured cell, the relaxed fractional coordinates put every atom within 0.09 Å of its measured place.", "Measured: volume 15.96 Å³/atom (296 K, diffraction)."], "structure": {"cell": {"a": 19.449, "b": 5.307, "c": 16.831, "beta": 124.7}, "sites": [["Ca", "4e", 0, 0.2291, 0.25], ["Co", "8f", 0.001, 0.274, 0.6134], ["Co", "8f", 0.0975, 0.2869, 0.4854], ["Te", "8f", 0.1266, 0.1925, 0.14], ["Te", "8f", 0.1529, 0.1981, 0.8789], ["Cl", "8f", 0.2463, 0.1866, 0.6073], ["O", "8f", 0.0378, 0.3491, 0.1369], ["O", "8f", 0.0729, 0.1105, 0.5756], ["O", "8f", 0.0827, 0.0079, 0.397], ["O", "8f", 0.0858, 0.4719, 0.8643], ["O", "8f", 0.0942, 0.1079, 0.7486], ["O", "8f", 0.1011, 0.3597, 0.0277]], "relaxed_in": "r²SCAN+U+rVV10 (U = 2.3 eV on Co)", "before_relaxation": {"source": "a measured one from the Crystallography Open Database", "space_group": "C2/c", "cell": {"a": 19.869, "b": 5.323, "c": 16.965, "beta": 125.09}, "sites": [["Ca", "4e", 0, 0.2292, 0.25], ["Co", "8f", 0.0036, 0.2756, 0.615], ["Co", "8f", 0.0996, 0.2807, 0.4883], ["Te", "8f", 0.1238, 0.1997, 0.1381], ["Te", "8f", 0.1494, 0.2016, 0.8796], ["Cl", "8f", 0.2455, 0.1871, 0.6072], ["O", "8f", 0.0382, 0.3472, 0.1382], ["O", "8f", 0.0734, 0.1062, 0.5769], ["O", "8f", 0.0815, 0.0042, 0.3982], ["O", "8f", 0.0854, 0.4771, 0.8655], ["O", "8f", 0.0925, 0.113, 0.7506], ["O", "8f", 0.0965, 0.3666, 0.0265]]}}, "notes_on_the_results": {"notes": ["Through its 8 O, Ca shares faces with 2 Co, edges with 4 Co and 2 Te, and corners with 4 Te. Through its 6 O, Co1 shares a face with 1 Co, edges with 2 Ca and 1 Te, and corners with 2 Co (Co–O–Co 111 to 122°) and 4 Te. Through its 1 Cl and 5 O, Co2 shares faces with 1 Ca and 1 Co, and corners with 2 Co (Co–O–Co 111 to 122°) and 5 Te. Through its 3 O, Te1 shares corners with 1 Ca and 6 Co. Through its 3 O, Te2 shares edges with 1 Ca and 1 Co, and corners with 1 Ca and 3 Co.", "The strongest bonds, judged by their lengths, form layers, and the shortest contact between those is Te–Cl at 3.18 Å.", "The formation energy is relative to fcc Ca, Co's fitted energy, trigonal Te, Cl₂'s fitted energy and O₂'s fitted energy.", "The relaxed crystal is itself among the listed phases, and the Materials Project or the COD lists a sample in its space group.", "Its opposed Co moments are equal, as in an antiferromagnet, and it counts as ferrimagnetic only because no symmetry relates their sites.", "Occupations of the d shells' natural orbitals, out of 1 for each spin, with U = 2.3 eV on Co: Co1, majority 1.00 × 3, 0.99 × 2 and minority 0.99 × 2, 0.12, 0.10, 0.04; Co2, majority 1.00 × 3, 0.99 × 2 and minority 0.99 × 2, 0.13, 0.09, 0.05.", "The electrons with a U may settle in several states, and this is the lowest that a search found in this cell.", "The band gap is indirect, from the zone-boundary point k = (1, 0, 0) to a point near k = (0, 0.47, 0). Both edges of the gap belong to the spin of the positive moments. The least direct gap within one spin lies at the zone-boundary point k = (1, 0, 0). Here k is in the reciprocal axes of the conventional cell."]}, "run_times": {"relaxation_and_ground_state": ["The learned potential PET-OMat, first guess at the structure, which DFT may not use (46 atoms): 10 s on 4 vCPUs (Intel Xeon).", "r²SCAN+U+rVV10 single point (46 atoms, 24 k-points, spin-polarised): 3.4 min on 16 vCPUs (Intel Xeon).", "r²SCAN+U+rVV10 search for the lowest filling of the orbitals (46 atoms, 5 k-points, spin-polarised, light settings): 6.4 min on 16 vCPUs (Intel Xeon).", "r²SCAN+U+rVV10 search for the lowest filling of the orbitals (46 atoms, 5 k-points, spin-polarised, light settings): 6.2 min on 4 vCPUs (Intel Xeon Platinum 8259CL).", "r²SCAN+U+rVV10 single point, 3 runs (46 atoms, spin-polarised): from 38 s (10 k-points, light settings) to 2.2 min (24 k-points) on 4 vCPUs, summing to 4.1 min.", "r²SCAN+U+rVV10 single point, 59 runs: from 9 s (46 atoms, 24 k-points, light settings) to 86 s (46 atoms, 24 k-points, spin-polarised, light settings) on 16 vCPUs, summing to 50 min.", "r²SCAN+U+rVV10 relaxation, 3 runs (46 atoms, spin-polarised): from 66 s (81 k-points, 2 steps) to 3.0 min (81 k-points, 4 steps) on 16 vCPUs (AMD EPYC), summing to 5.8 min.", "r²SCAN+U+rVV10 relaxation (46 atoms, 81 k-points, spin-polarised, 4 steps): 9 s on one H100 GPU.", "r²SCAN+U+rVV10 single point with band energies, 4 runs (46 atoms, spin-polarised): from 40 s (10 k-points, bands at 17 k-points) to 2.5 min (81 k-points, bands at 65 k-points) on 16 vCPUs, summing to 6.1 min.", "r²SCAN+U+rVV10+SOC single point with band energies (46 atoms, 10 k-points, bands at 17 k-points): 1.8 min on 16 vCPUs (Intel Xeon 6975P-C).", "Together these used 20 vCPU-hours and 9 s of an H100."]}}